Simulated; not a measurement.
{"material": "amorphous SiO₂/largely crystalline HfO₂ with an oxide layer of 75% Ba and 25% Ti", "family": "dipole layers between amorphous silica and largely crystalline hafnia", "design": {"dopant": "Ba", "codopant": "Ti", "share": 25}, "added_cations_1e14_per_cm2": {"Ba": 5.44, "Ti": 1.81}, "method": "Learned potentials made this structure. NEP89 quenched the two films, and PET-MAD relaxed them, and then, with every mass set to 25 u, melted the middle of the stack at 5000 K, held it at 3200 K for 4.5 ps, cooled it to 1400 K in 9 ps and then to 100 K, and relaxed it. r²SCAN at 500 eV (PAW, Γ point, dipole correction) then relaxed it for up to 12 steps, towards 0.12 eV/Å. Atoms tagged 0 stayed where the potentials put them, and those tagged 2 moved as one body. The undoped stacks' and crystalline oxides' values were calculated beforehand in the DFT code, with the same PAW files. A threshold shift is the vacuum step of a blank, which is the same stack with a layer of HfO₂, less this stack's.", "check_against_measurements": "This method missed its check: for six elements, differences between mean shifts were 0.32 V off, where 0.25 was allowed and predicting no change gives 0.44. That supports a large change's direction, and not its size. The other quantities are unchecked. No measured shift was compared for Ba. Measured with Ti alone, in other stacks: about +0.25 V for 1 nm of its oxide (Maeng et al., Applied Physics Letters 96, 082905, 2010).", "limits": "There is no silicon channel, gate metal or fixed charge, and the layer was put at the interface by hand. The potentials have no explicit long-range electrostatics. PET-MAD's energies favour large dipoles more than r²SCAN's do, so it probably exaggerates differences between layers. The slab's free faces can set its gap. The melt's height is fixed by an assumed volume for each oxide, which the added thickness mostly repeats.", "note": "This is one small glass. Its step scatters from glass to glass by 0.6 to 1.2 V, depending on the layer, so only the mean of many is a prediction. A state's shares are as the DFT code divides it among the atoms, and another division would give other shares.", "zero_of_the_shifts": "The blank only adds HfO₂ to HfO₂, which should shift nothing, yet its vacuum step lies 0.26 ± 0.05 V from that of the stack with no layer, for an unknown cause. So the zero of these shifts is unsure by about that much, and those from the blank were mostly more negative than the measured ones.", "threshold_shift_of_all_cells_V": {"mean": -1.033, "standard_error": 0.081, "cells": 127, "mean_from_the_stack_with_no_layer": -0.768}, "r2SCAN": {"vacuum_step_hafnia_less_silica_eV": -1.098, "slab_gap_eV": 3.212, "highest_filled_state_shares": {"Si": 0.04, "O": 0.96, "Hf": 0.0, "Ba": 0.0, "Ti": 0.0}, "lowest_empty_state_shares": {"Si": 0.0, "O": 0.21, "Hf": 0.06, "Ba": 0.01, "Ti": 0.72}, "threshold_shift_V": -1.044, "largest_force_left_eV_per_angstrom": 0.054, "dopants": {"Ba": {"effective_coordination_number": 5.53, "oxygen_bond_angstrom": 2.7, "share_of_its_oxygens_on_Si": 0.41, "share_of_its_oxygens_on_Hf": 0.62}, "Ti": {"effective_coordination_number": 4.99, "oxygen_bond_angstrom": 1.903, "share_of_its_oxygens_on_Si": 0.11, "share_of_its_oxygens_on_Hf": 0.78}}, "Si_O_Si_bridges": 43, "oxygens_on_one_Si": 11, "O_O_bonds": 0}, "structure_from_the_learned_potentials": {"cell_angstrom": [10.5, 10.5, 30.0], "elements": "Si Si O O O Si O Si Si O O Si O O Si O O O O O O Si O O Si Si Si Si O O O Si O O O O Si O Si O O O O O Si O O O Si O O Si O Si O O Si O O O Si O Si O O O O O Si O Si O Hf O Hf O O O O O O O O O Hf Hf Hf Hf O O O O O O O Hf Hf Hf O O O O O Hf Hf O O O O Hf O Hf O O O Hf O Hf Hf O Hf O O Hf O O O O Hf Hf Hf O Hf O O O O O Hf O Hf O O O Ba Ti O O Ti O O Ba Ba O O O Ba Ba O O Ba O", "tags": "110100111011100001001011010000100110001000000011011111000101111100111011111111111121212121222112112221222221222212122122121212212121112121111222111111111111111111", "positions_angstrom": [[9.879, 4.982, 16.102], [5.893, 7.588, 9.983], [6.332, 1.3, 5.41], [3.693, 1.149, 12.556], [5.314, 8.679, 8.618], [4.929, 1.329, 6.264], [4.287, 3.761, 12.651], [9.594, 6.286, 13.239], [7.76, 2.729, 10.309], [9.841, 3.925, 7.138], [6.563, 6.78, 11.354], [5.958, 3.681, 12.571], [8.745, 9.995, 11.587], [1.359, 10.039, 5.657], [8.41, 9.022, 7.604], [3.289, 8.158, 5.837], [5.456, 6.79, 6.634], [10.179, 5.62, 14.645], [3.045, 9.826, 7.85], [9.927, 9.384, 7.176], [4.378, 6.713, 10.265], [8.284, 3.799, 7.599], [0.946, 3.647, 11.738], [5.691, 4.006, 16.761], [10.483, 0.13, 6.302], [7.621, 10.051, 10.457], [7.74, 1.018, 6.185], [6.879, 6.454, 7.328], [4.402, 2.863, 6.344], [0.426, 1.409, 7.172], [9.017, 2.6, 11.321], [3.821, 6.833, 6.616], [3.861, 0.31, 5.574], [5.96, 2.329, 13.551], [8.163, 7.035, 13.488], [8.003, 7.577, 7.0], [0.567, 2.962, 7.564], [3.082, 6.84, 8.095], [1.652, 3.498, 10.284], [7.867, 2.301, 7.171], [8.279, 9.181, 9.196], [9.19, 0.723, 5.431], [6.716, 6.516, 8.947], [3.444, 5.372, 5.99], [4.472, 10.071, 8.623], [1.948, 3.514, 6.989], [6.483, 3.359, 11.1], [4.066, 0.116, 10.104], [2.856, 9.693, 6.22], [9.159, 3.508, 16.318], [7.398, 1.153, 9.958], [3.475, 5.801, 9.284], [6.338, 9.103, 10.754], [6.704, 6.563, 12.905], [8.104, 3.951, 9.191], [0.556, 2.949, 9.182], [3.469, 4.04, 6.94], [8.914, 8.807, 16.654], [7.447, 10.14, 6.966], [4.127, 8.785, 15.474], [4.276, 2.293, 13.508], [9.31, 4.966, 12.33], [9.924, 3.456, 12.364], [0.871, 4.632, 16.723], [3.98, 4.497, 8.445], [5.157, 0.792, 7.798], [2.227, 5.078, 10.118], [5.851, 7.038, 16.422], [3.002, 0.896, 11.059], [7.414, 4.981, 6.903], [4.761, 7.35, 15.202], [0.273, 7.178, 12.641], [7.487, 8.979, 20.413], [2.802, 5.429, 20.381], [7.819, 1.491, 20.327], [2.307, 1.677, 17.216], [2.479, 2.768, 20.97], [7.733, 7.614, 18.904], [7.508, 2.749, 18.778], [3.611, 2.503, 14.939], [3.739, 6.092, 15.485], [9.277, 2.884, 20.945], [2.358, 9.576, 24.581], [5.83, 7.943, 20.932], [2.356, 2.892, 23.056], [4.062, 2.537, 16.931], [5.855, 8.141, 23.061], [0.501, 9.255, 20.469], [4.106, 6.738, 22.575], [5.876, 3.13, 20.963], [9.357, 9.572, 24.586], [7.606, 9.26, 22.768], [2.355, 1.516, 24.528], [7.906, 10.357, 18.953], [4.277, 1.912, 19.139], [4.108, 0.227, 24.153], [4.121, 0.442, 20.433], [7.258, 2.638, 16.886], [2.356, 6.766, 24.531], [0.606, 9.259, 22.765], [0.609, 6.739, 22.574], [9.281, 8.203, 20.975], [0.606, 4.01, 22.763], [5.856, 2.893, 23.056], [7.607, 0.225, 24.154], [2.354, 4.324, 24.582], [7.605, 6.74, 22.575], [5.235, 5.605, 19.417], [4.105, 1.488, 22.572], [7.607, 5.476, 24.154], [0.609, 1.488, 22.57], [9.356, 2.892, 23.055], [0.082, 6.517, 18.964], [5.858, 4.321, 24.585], [5.625, 1.408, 16.766], [4.106, 5.476, 24.156], [7.608, 1.488, 22.571], [4.735, 5.686, 17.408], [0.607, 5.475, 24.153], [9.357, 6.763, 24.528], [4.114, 3.774, 20.175], [4.107, 4.01, 22.767], [2.242, 8.166, 20.925], [9.356, 8.142, 23.06], [9.627, 0.302, 20.799], [4.11, 9.262, 22.764], [9.356, 1.512, 24.524], [10.045, 2.712, 13.745], [2.358, 8.142, 23.058], [1.643, 5.36, 18.723], [0.607, 0.227, 24.152], [1.872, 0.286, 20.217], [3.945, 7.273, 20.209], [8.123, 0.887, 16.391], [5.856, 9.57, 24.59], [6.17, 0.209, 20.733], [9.357, 4.322, 24.583], [0.842, 3.496, 19.014], [0.534, 2.495, 17.173], [0.197, 0.57, 16.257], [0.586, 1.945, 20.402], [5.858, 1.51, 24.523], [7.607, 4.01, 22.766], [5.854, 6.761, 24.53], [7.827, 5.194, 20.302], [9.292, 7.524, 17.975], [6.609, 4.957, 13.27], [1.639, 0.115, 11.247], [9.411, 10.461, 17.397], [3.407, 4.164, 18.082], [4.153, 9.289, 19.333], [9.31, 0.37, 13.846], [2.415, 5.616, 13.226], [0.042, 9.098, 18.514], [10.082, 1.436, 18.571], [8.992, 6.035, 16.93], [6.257, 9.492, 17.054], [2.383, 9.493, 17.172], [3.16, 6.878, 18.25], [2.828, 2.408, 10.391], [0.33, 8.763, 10.496], [5.475, 7.251, 13.74]]}, "structure_after_r2SCAN": {"cell_angstrom": [10.5, 10.5, 30.0], "elements": "Si Si O O O Si O Si Si O O Si O O Si O O O O O O Si O O Si Si Si Si O O O Si O O O O Si O Si O O O O O Si O O O Si O O Si O Si O O Si O O O Si O Si O O O O O Si O Si O Hf O Hf O O O O O O O O O Hf Hf Hf Hf O O O O O O O Hf Hf Hf O O O O O Hf Hf O O O O Hf O Hf O O O Hf O Hf Hf O Hf O O Hf O O O O Hf Hf Hf O Hf O O O O O Hf O Hf O O O Ba Ti O O Ti O O Ba Ba O O O Ba Ba O O Ba O", "tags": "110100111011100001001011010000100110001000000011011111000101111100111011111111111121212121222112112221222221222212122122121212212121112121111222111111111111111111", "positions_angstrom": [[9.873, 5.252, 15.963], [5.893, 7.612, 9.959], [6.332, 1.3, 5.41], [3.756, 1.273, 12.523], [5.314, 8.679, 8.618], [4.929, 1.329, 6.264], [4.305, 3.916, 12.552], [9.607, 6.479, 13.09], [7.771, 2.767, 10.337], [9.841, 3.925, 7.138], [6.602, 6.826, 11.296], [5.973, 3.845, 12.554], [8.779, 10.022, 11.548], [1.359, 10.039, 5.657], [8.41, 9.022, 7.604], [3.289, 8.158, 5.837], [5.456, 6.79, 6.634], [10.203, 5.872, 14.505], [3.045, 9.826, 7.85], [9.927, 9.384, 7.176], [4.39, 6.725, 10.253], [8.284, 3.799, 7.599], [0.946, 3.699, 11.698], [5.68, 4.254, 16.612], [10.483, 0.13, 6.302], [7.627, 10.075, 10.452], [7.74, 1.018, 6.185], [6.879, 6.454, 7.328], [4.402, 2.863, 6.344], [0.426, 1.409, 7.172], [9.009, 2.668, 11.391], [3.821, 6.833, 6.616], [3.861, 0.31, 5.574], [5.947, 2.524, 13.572], [8.182, 7.211, 13.384], [8.003, 7.577, 7.0], [0.567, 2.962, 7.564], [3.082, 6.84, 8.095], [1.66, 3.531, 10.257], [7.867, 2.301, 7.171], [8.279, 9.181, 9.196], [9.19, 0.723, 5.431], [6.716, 6.516, 8.947], [3.444, 5.372, 5.99], [4.472, 10.071, 8.623], [1.948, 3.514, 6.989], [6.514, 3.443, 11.113], [4.017, 0.116, 10.096], [2.856, 9.693, 6.22], [9.139, 3.803, 16.195], [7.421, 1.193, 9.982], [3.486, 5.808, 9.281], [6.326, 9.152, 10.733], [6.72, 6.708, 12.852], [8.104, 3.951, 9.191], [0.556, 2.949, 9.182], [3.469, 4.04, 6.94], [8.966, 9.092, 16.446], [7.447, 10.14, 6.966], [4.129, 9.029, 15.299], [4.272, 2.47, 13.444], [9.333, 5.125, 12.219], [9.934, 3.615, 12.342], [0.885, 4.915, 16.539], [3.98, 4.497, 8.445], [5.157, 0.792, 7.798], [2.216, 5.104, 10.081], [5.844, 7.282, 16.263], [3.013, 0.964, 11.066], [7.414, 4.981, 6.903], [4.744, 7.585, 15.05], [0.29, 7.346, 12.471], [7.478, 9.277, 20.209], [2.794, 5.724, 20.211], [7.798, 1.788, 20.128], [2.306, 1.94, 17.103], [2.458, 3.076, 20.782], [7.728, 7.93, 18.693], [7.504, 3.025, 18.563], [3.536, 2.763, 14.828], [3.727, 6.329, 15.344], [9.261, 3.18, 20.75], [2.343, 9.871, 24.388], [5.82, 8.246, 20.735], [2.341, 3.186, 22.862], [4.062, 2.787, 16.824], [5.84, 8.435, 22.868], [0.49, 9.544, 20.291], [4.091, 7.032, 22.382], [5.879, 3.42, 20.772], [9.342, 9.867, 24.392], [7.591, 9.554, 22.575], [2.34, 1.81, 24.334], [7.884, 10.66, 18.745], [4.275, 2.202, 18.985], [4.093, 0.521, 23.959], [4.113, 0.712, 20.258], [7.249, 2.888, 16.675], [2.342, 7.061, 24.337], [0.591, 9.554, 22.572], [0.594, 7.033, 22.381], [9.269, 8.496, 20.784], [0.591, 4.304, 22.569], [5.841, 3.187, 22.862], [7.592, 0.52, 23.96], [2.339, 4.619, 24.388], [7.59, 7.034, 22.381], [5.238, 5.881, 19.259], [4.09, 1.783, 22.378], [7.592, 5.77, 23.961], [0.594, 1.782, 22.376], [9.342, 3.186, 22.862], [0.121, 6.846, 18.763], [5.843, 4.615, 24.391], [5.613, 1.65, 16.621], [4.091, 5.77, 23.963], [7.593, 1.782, 22.377], [4.75, 5.94, 17.262], [0.592, 5.77, 23.96], [9.342, 7.057, 24.335], [4.104, 4.067, 20.016], [4.092, 4.305, 22.574], [2.244, 8.468, 20.734], [9.342, 8.436, 22.866], [9.605, 0.596, 20.605], [4.095, 9.557, 22.571], [9.342, 1.806, 24.33], [10.11, 2.983, 13.773], [2.343, 8.437, 22.865], [1.646, 5.647, 18.551], [0.592, 0.521, 23.958], [1.857, 0.578, 20.045], [3.938, 7.571, 20.019], [8.147, 1.156, 16.157], [5.841, 9.864, 24.396], [6.159, 0.503, 20.55], [9.342, 4.617, 24.389], [0.828, 3.792, 18.826], [0.549, 2.771, 16.982], [0.224, 0.85, 16.088], [0.575, 2.243, 20.207], [5.843, 1.805, 24.329], [7.592, 4.305, 22.572], [5.839, 7.056, 24.337], [7.817, 5.478, 20.095], [9.302, 7.834, 17.786], [6.623, 5.113, 13.274], [1.626, 0.246, 11.345], [9.417, 10.764, 17.22], [3.398, 4.444, 17.924], [4.142, 9.586, 19.133], [9.559, 0.547, 13.685], [2.33, 5.622, 13.274], [0.032, 9.403, 18.337], [10.092, 1.718, 18.379], [8.993, 6.324, 16.766], [6.32, 9.75, 16.761], [2.387, 9.748, 17.005], [3.169, 7.157, 18.071], [2.849, 2.457, 10.36], [0.368, 8.902, 10.384], [5.493, 7.457, 13.612]]}, "run_times": ["melt and quench of 2 cells with the learned potential PET-MAD, 64 runs (162 atoms): 2,388 to 5,431 s each on 4 vCPUs (AMD EPYC, Intel Xeon).", "r²SCAN relaxation, 127 runs (162 atoms): 102 to 823 s each on 16 vCPUs (AMD EPYC, Intel Xeon).", "HSE06 single point, 4 runs (162 atoms): 502 to 1,070 s each on 16 vCPUs (AMD EPYC, Intel Xeon)."]}